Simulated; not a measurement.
{"formula": "Ca4Au", "space_group": "Fdd2", "property": "optical response and colour of a metal", "method": {"name": "r²SCAN", "program": "dft", "known_error": "In our tests on 21 metals, its reflectance near 633 nm missed the measured one by 4 percentage points in the median, but by 19 to 28 in copper, TiN and AuAl₂, and in an earlier test by 38 in VN."}, "notes": ["The spectrum is that of independent particles, without local fields or spin–orbit coupling. The free electrons' damping isn't calculated, but taken as 0.1 eV. The transitions between bands are smeared by 0.1 eV, and their lifetimes, which would smooth peaks and dips, are left out.", "A reflectance is a flat surface's at normal incidence, and the colour is that of its mirror reflection in daylight. They and ε are means over polarisations. The film is free-standing and has that mean ε, and the sunlight is AM1.5G. The sphere is far smaller than the wavelength, and a value for a range is a mean over photon energy.", "r²SCAN puts the filled d bands of Au too high, so any transitions from them begin too low, in a true metal by some tenths of an eV.", "The lowest plasmon is taken as the first energy at which ε₁ rises through zero with an ε₂ under 2, or under 5 if that zero is sharp. The strongest peak of energy loss can lie far higher."], "values": {"unscreened_plasma_energy_of_free_electrons_eV": 2.97, "least_unscreened_plasma_energy_over_polarisations_eV": 2.81, "polarisation_of_plasmon_and_onset": "none, as they are those of the mean ε", "lowest_plasmon_eV": 3.97, "interband_onset_eV": null, "width_of_clear_window_above_plasmon_eV": 0.0, "reflectance_percent": {"450 nm": 67, "550 nm": 71, "633 nm": 76, "650 nm": 77}, "permittivity_at_633_nm": {"ε1": -9.7, "ε2": 5.1}, "interband_ε2": {"0.5 eV": 62, "0.75 eV": 42, "1 eV": 27, "1.25 eV": 16, "1.5 eV": 12, "2 eV": 4.7, "3 eV": 1.6, "5 eV": 2.3}, "plasmonic_quality_−ε1/ε2_at_633_nm": 1.9, "colour_CIELAB": {"L*": 88, "a*": 2, "b*": 4, "C*": 4}, "sunlight_absorbed_by_an_opaque_piece_percent": 27, "daylight_through_a_10_nm_film_percent": 59, "width_of_hyperbolic_range_eV": 0.0, "absorption_of_a_small_sphere_in_water_um2_per_um3": {"400 to 700 nm": 76, "700 to 1350 nm": 5.6}, "mean_interband_ε2_from_800_to_2500_nm": 29}, "structure": {"cell": {"a": 13.427, "b": 14.128, "c": 8.104}, "sites": [["Ca", "16b", 0.1221, 0.1661, 0], ["Ca", "16b", 0.1252, 0.1682, 0.496], ["Au", "8a", 0, 0, 0.5029]], "relaxed_in": "r²SCAN", "starting_structure": "a calculated one from the Alexandria database"}, "ground_state": {"method": "r²SCAN", "program": "dft", "energy_above_hull_meV_per_atom": 53, "magnetic_order": "none"}, "notes_on_the_results": {"notes": ["The free electrons' plasma energy is 2.97 eV (2.8 along a, 3.0 along b and 3.1 along c). With the transitions between bands, the lowest plasmon lies at 3.97 eV, where the mean ε₁ rises through zero and ε₂, with the free electrons' part, is 1.4. By axis, the lowest plasmons are: 4.17 eV along a, 3.94 eV along b and 3.96 eV along c.", "Up to 8 eV, the mean ε₂ of the transitions between bands has a local peak of 3.4 at 5.7 eV. It is already over 1 at 0.3 eV, the lowest energy that is looked at, so no onset is given. It is over 1 at the plasmon, so no clear window, in which it would stay under 1, opens there.", "At 633 nm, depending on the polarisation, it reflects 73% along a, 77% along b and 80% along c, a contrast of 7 points.", "Between 0.5 and 5 eV, a small sphere of it in water absorbs with its most prominent peak at 2.97 eV, where its cross-section for each volume is 175 μm² per μm³ and ε is −3.1 + 1.6i for the polarisation that absorbs most. The sphere's plasmon needs ε₁ near −3.5 and a small ε₂.", "From 7.70 eV to 8 eV, the highest that is looked at, ε₁ is negative for one polarisation and positive for another, and that is the widest of several such stretches. But to count as hyperbolic it has to be larger in size than ε₂ in both, and no such range is 0.05 eV wide. Within that stretch it comes nearest at 7.84 eV, where ε is 0.08 + 1.1i along a, −0.05 + 1.1i along b and −0.09 + 1.1i along c."]}, "run_times": {"this_property": ["r²SCAN single point with independent-particle optics (10 atoms, 189 k-points, 202 bands, k·p interpolation between the k-points): 3.6 min on 4 vCPUs (AMD EPYC)."]}}